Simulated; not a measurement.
{"formula": "Ba2MgGe2O7", "space_group": "P-42_1m", "property": "point defect", "of": {"defect": "Al on Ge's site"}, "method": {"name": "HSE06 supercell at one k-point, with the atoms held where r²SCAN left them after a search in PBEsol, and corrected for its size", "program": "VASP 6.6.1, with our DFT code for the band gap and the permittivities, and pydefect 0.10.1 for the correction"}, "notes": ["Charges from +1 to −1 were calculated, in a supercell of 48 atoms whose images lie 10.1 Å apart. There, at one mean-value k-point, away from Γ, VASP relaxed ten defect structures with PBEsol, and then, with r²SCAN, the best at each charge that the defect held. A relaxation stops, often at its first step in the second functional, once it is predicted to gain under 4 meV more in the first or 8 meV in the second, and that gain is counted. One that runs out of steps may have up to 50 meV left. The size correction (after Kumagai and Oba) uses a static permittivity of 7.7 to 8.9 by axis.", "This Al has no valence electron left to give once the defect's charge is −1, so at +1 the further holes are on the host's atoms. Only the nearest neighbours are listed, so longer bonds may be left out.", "The remaining notes are on the crystal's structure and ground state.", "The gap in r²SCAN is typically 20 to 30% too narrow, by our tests."], "caution": "Some of these results are doubtful; see the notes after them.", "structure": {"cell": {"a": 8.388, "c": 5.562}, "sites": [["Ba", "4e", 0.1651, 0.6651, 0.4911], ["Mg", "2a", 0, 0, 0], ["Ge", "4e", 0.3589, 0.8589, 0.0421], ["O", "2c", 0, 0.5, 0.8394], ["O", "4e", 0.3612, 0.8612, 0.7315], ["O", "8f", 0.0792, 0.1829, 0.8142]], "relaxed_in": "r²SCAN", "starting_structure": "a calculated one from the Materials Project"}, "values": {"host_band_gap_eV": 5.52, "stable_charges": [1, 0, -1], "transition_levels": [{"charges": "+1/0", "above_valence_band_eV": 1.06, "below_conduction_band_eV": 4.45}, {"charges": "0/-1", "above_valence_band_eV": 1.45, "below_conduction_band_eV": 4.07}]}, "ground_state": {"method": "r²SCAN", "program": "our DFT code", "energy_above_hull_meV_per_atom": 0, "magnetic_order": "none"}, "notes_on_the_results": {"notes": ["VASP then ran HSE06 on three of the defect's structures and on the perfect cell, with the atoms held. Those are the states that were stable in r²SCAN or might become so, and the hybrid hasn't tested any other charge. The valence-band top is the perfect cell's highest level, moved by r²SCAN's step from its k-point to the true top, and the gap of 5.5 eV is HSE06's by our DFT code.", "As the Fermi level rises through the gap, the defect's charge goes from +1 to 0, then −1. (+1/0) lies 1.06 eV above the valence-band top and 4.45 eV below the conduction-band bottom. (0/−1) lies 1.45 eV above the valence-band top and 4.07 eV below the conduction-band bottom.", "Counting from the valence-band top, the study from r²SCAN's energies, in the same gap, has (+1/0) at 0.72 eV; (0/−1) at 1.54 eV.", "At a charge of −1, it has 4 O at 1.74 to 1.78 Å, where Ge had 4 O at 1.73 to 1.80 Å. At a charge of 0, with one unpaired electron and 75% of the atoms' spin on one O, it has 4 O at 1.74 to 1.77 Å, where Ge had 4 O at 1.73 to 1.80 Å. At a charge of +1, it has 4 O at 1.68 to 1.78 Å, where Ge had 4 O at 1.73 to 1.80 Å, and lies 0.4 Å off the site, and one O atom has moved 0.9 Å off its site, and two O have formed a bond of 1.55 Å.", "At a charge of 0, HSE06 leaves a force of 0.9 eV/Å, net of any in the perfect cell, on an atom, so that state might gain up to some tenths of an eV by relaxing.", "In the study in r²SCAN, the last hole at a charge of +1 is bound hardly more deeply, if at all, than one that traps itself in the perfect crystal, which gains 0.82 eV with its self-interaction avoided. So it may belong or pass to the host, and that charge may not be stable. HSE06 often makes so wide a gap too narrow, by a few tenths of an eV or, in the widest, by over 2 eV, so levels may lie further from one edge or both than is given, and one just inside the true gap may be missed."], "on_the_method": {"known_error": "Only two deep acceptors' levels were checked, which were 0.06 and 0.13 eV deeper than measured."}}, "run_times": {"this_property": ["Our DFT code, r²SCAN single point (24 atoms, 24 k-points): 16 s on 4 vCPUs (AMD EPYC).", "Our DFT code, HSE06 single point with band energies (24 atoms, 16 k-points, bands at 1 k-point): 65 s on 16 vCPUs (AMD EPYC).", "Our DFT code, r²SCAN single point with band energies (24 atoms, 54 k-points, bands at 4 k-points): 25 s on 4 vCPUs (AMD EPYC).", "Our DFT code, r²SCAN DFPT Γ-point phonons, permittivity and Born charges with their ground state (24 atoms, 24 k-points, further k-points of its own for the field's response): 76 s on 16 vCPUs (AMD EPYC).", "pydefect, finite-size charge corrections, 11 runs: 2 to 3 s each on 4 vCPUs (AMD EPYC), summing to 25 s.", "Its runs, timed or not, include those on the perfect crystal, and the semilocal search for the defect's structures."]}}